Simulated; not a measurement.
{"formula": "CsLaP4O12", "space_group": "P2_1", "property": "relaxed structure and ground state", "method": {"name": "vdW-DF-cx", "program": "VASP 6.6.1", "in_general": "The crystal is relaxed with density functional theory in VASP, a plane-wave PAW code, using vdW-DF-cx, a nonlocal van der Waals functional, with spin. DFT starts from a learned potential's guess (PET-MAD or PET-OMat) where that lies near the starting structure, and from the starting structure too where the guess goes far. A few collinear magnetic orders are tried wherever a moment survives, and the relaxation keeps the starting symmetry unless such an order lowers it. All this is at 0 K, for perfectly ordered crystals, without zero-point energy, spin–orbit coupling or a Hubbard U. VASP gives the energies, forces and stresses, and our own optimiser moves the atoms and the cell, with the stress corrected for the finite cutoff."}, "structure": {"cell": {"a": 7.241, "b": 9.318, "c": 8.855, "beta": 99.34}, "sites": [["Cs", "2a", 0.1718, 0.002, 0.1778], ["La", "2a", 0.2975, 0.8385, 0.6959], ["P", "2a", 0.1457, 0.4652, 0.5449], ["P", "2a", 0.194, 0.41, 0.2272], ["P", "2a", 0.4166, 0.6099, 0.0686], ["P", "2a", 0.4378, 0.2328, 0.6294], ["O", "2a", 0.0074, 0.867, 0.8168], ["O", "2a", 0.0357, 0.8854, 0.4885], ["O", "2a", 0.15, 0.6035, 0.6303], ["O", "2a", 0.2283, 0.4954, 0.3889], ["O", "2a", 0.226, 0.5382, 0.1115], ["O", "2a", 0.2959, 0.3626, 0.6473], ["O", "2a", 0.3445, 0.2988, 0.2317], ["O", "2a", 0.339, 0.0927, 0.5947], ["O", "2a", 0.3581, 0.6797, 0.9177], ["O", "2a", 0.4236, 0.785, 0.4665], ["O", "2a", 0.4245, 0.0047, 0.9106], ["O", "2a", 0.4545, 0.7365, 0.1943]], "relaxed_in": "vdW-DF-cx", "starting_structure": "a measured one from the Crystallography Open Database", "before_relaxation": {"space_group": "P2_1", "cell": {"a": 7.218, "b": 9.254, "c": 8.864, "beta": 99.38}, "sites": [["Cs", "2a", 0.174, 0, 0.1749], ["La", "2a", 0.2978, 0.8346, 0.6973], ["P", "2a", 0.1474, 0.459, 0.544], ["P", "2a", 0.1946, 0.411, 0.2282], ["P", "2a", 0.4168, 0.6121, 0.0731], ["P", "2a", 0.4393, 0.2267, 0.6251], ["O", "2a", 0.005, 0.8675, 0.8175], ["O", "2a", 0.0374, 0.8892, 0.489], ["O", "2a", 0.1624, 0.5924, 0.6349], ["O", "2a", 0.2231, 0.4913, 0.3886], ["O", "2a", 0.2305, 0.54, 0.117], ["O", "2a", 0.2875, 0.3465, 0.6333], ["O", "2a", 0.3433, 0.3007, 0.2329], ["O", "2a", 0.3521, 0.0841, 0.5941], ["O", "2a", 0.3567, 0.6851, 0.9257], ["O", "2a", 0.423, 0.7828, 0.4651], ["O", "2a", 0.4263, 0.0062, 0.9106], ["O", "2a", 0.4607, 0.7361, 0.1993]]}}, "values": {"volume_Å3_per_atom": 16.38, "density_g_per_cm3": 3.31, "formation_energy_eV_per_atom": -2.524, "band_gap_eV": 5.34, "least_direct_gap_eV": 5.35, "magnetic_order": "none"}, "measured": ["Measured at an unlisted temperature: a = 7.218 Å, b = 9.254 Å, c = 8.864 Å and β = 99.38° (Sun et al., Acta Crystallographica E, 2004; COD 2203259). The relaxed volume is 0.9% larger. In the measured cell, the relaxed fractional coordinates put every atom within 0.19 Å of its measured place."], "notes_on_the_results": {"notes": ["Relaxed CsLaP₄O₁₂: space group P2_1, 36 atoms in the primitive cell, 16.38 Å³ per atom, 3.31 g/cm³", "Neighbours: Cs has 10 O at 3.04 to 3.79 Å [1 more O at 4.00 Å]. La has 8 O at 2.41 to 2.59 Å. P1, P2, P3 and P4 have 4 O at 1.48 to 1.63 Å. O1 has 1 P at 1.50 Å, 1 La at 2.52 Å and 2 Cs at 3.46 and 3.64 Å. O2, O3, O7 and O11 have 1 P at 1.49 to 1.50 Å, 1 La at 2.46 to 2.59 Å and 1 Cs at 3.04 to 3.26 Å. O4 and O6 have 2 P at 1.61 to 1.62 Å (130 to 141° apart). O5 and O12 have 2 P at 1.62 to 1.63 Å (130 to 132° apart) and 1 Cs at 3.20 to 3.55 Å. O8 and O10 have 1 P at 1.50 Å, 1 La at 2.41 to 2.57 Å and 1 Cs at 3.53 to 3.79 Å. O9 has 1 P at 1.48 Å and 1 La at 2.44 Å. The shortest Cs–P distance is 3.64 Å.", "Formation energy: −2.524 eV per atom, from bcc Cs (space group Im-3m), double hcp La (space group P6_3/mmc), black P (space group Cmce; measured enthalpies usually start from red P or else from white P, which lies higher) and O₂ molecules.", "Magnetism: no moments survive from a start with parallel spins.", "Band gap (vdW-DF-cx): 5.34 eV, indirect, from the zone-boundary point k = (0.5, 0, −0.5) to Γ. The least direct gap is 5.35 eV, at Γ. Here k is in the reciprocal axes of the conventional cell."]}, "run_times": {"this_calculation": ["The learned potential PET-MAD, first guess at the structure, which DFT may not use (36 atoms): 20 s on 4 vCPUs (AMD EPYC).", "VASP, vdW-DF-cx single point, 2 runs (36 atoms): 2.9 min (12 k-points, spin-polarised, light settings) and 9.0 min (40 k-points) on 32 vCPUs.", "The learned potential PET-OMat, finite-difference Hessian to precondition DFT's relaxation (36 atoms): 19 s on 4 vCPUs (Intel Xeon).", "VASP, vdW-DF-cx relaxation (36 atoms, 12 k-points, 4 steps): 17 min on 32 vCPUs (Intel Xeon).", "VASP, vdW-DF-cx single point with band energies (36 atoms, 16 k-points, bands at 90 k-points): 14 min on 32 vCPUs (Intel Xeon).", "Together these used 23 vCPU-hours."]}}